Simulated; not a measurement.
{"formula": "CaBeSi2O6", "space_group": "C2/c", "property": "refractive index and optical absorption", "method": {"name": "r²SCAN by independent particles, moved to HSE06's gap, without excitons, local fields, phonons or spin–orbit coupling", "program": "dft", "known_error": "In our tests on 54 crystals with direct gaps over 1.2 eV, it missed the refractive index measured below the gap by 3% on average, while Abbe numbers were about a quarter too high, and absorption near the edge was often only half the measured."}, "notes": ["The onsets share the error of HSE06's gap. In our tests on 19 crystals other than halides to which it gave over 6 eV, HSE06 missed the measured gap, mostly an edge of absorption, by 0.65 eV on average, and was usually too narrow.", "The remaining notes are on the crystal's structure and ground state.", "The gap in r²SCAN is typically 20 to 30% too narrow, by our tests."], "values": {"refractive_index_at_long_wavelengths": 1.61, "electronic_permittivity": 2.58, "refractive_index_at_589_nm": 1.62, "refractive_index_at_589_nm_by_polarisation": {"at 9° from a": 1.6, "along b": 1.61, "nearly perpendicular to the ab plane": 1.63}, "birefringence_at_long_wavelengths": 0.028, "birefringence_at_589_nm": 0.029, "abbe_number": 79, "onset_of_direct_absorption_at_1_per_μm_eV": 7.47, "onset_above_band_gap_eV": 0.64, "onset_of_direct_absorption_at_10_per_μm_eV": 8.67, "direct_absorption_at_589_nm_per_μm": 0, "efficiency_of_an_ideal_solar_cell_0.5_μm_thick_by_direct_absorption_percent": 0.0}, "structure": {"cell": {"a": 9.79, "b": 9.598, "c": 5.443, "beta": 115.25}, "sites": [["Ca", "4e", 0, 0.1231, 0.25], ["Be", "4e", 0, 0.7958, 0.25], ["Si", "8f", 0.1948, 0.4169, 0.152], ["O", "8f", 0.0948, 0.2792, 0.0381], ["O", "8f", 0.1216, 0.0985, 0.7072], ["O", "8f", 0.1584, 0.4726, 0.4036]], "relaxed_in": "r²SCAN", "starting_structure": "a calculated one from the Alexandria database"}, "ground_state": {"method": "r²SCAN", "program": "dft", "energy_above_hull_meV_per_atom": 36, "magnetic_order": "none"}, "notes_on_the_results": {"notes": ["Every transition is moved up by 1.19 eV, which makes the least direct gap 6.88 eV, as in HSE06. The band gap in HSE06 is 6.83 eV, and without phonons nothing is absorbed between the two.", "The transition across r²SCAN's least direct gap, at Γ, is forbidden or nearly so: its Kane energy 2|p|²/m is under 0.01 eV. The first transition at that point whose mean Kane energy is 1 eV or more lies 0.83 eV higher.", "Direct absorption that is under 1 per μm, but can still matter in a thick piece, begins at the least direct gap of 6.88 eV.", "Some polarisation reaches 1 per μm at 7.30 eV, and at 7.71 eV all of them do, a spread of 0.41 eV. The first polarisation lies at 28° from c and the last at 42° from c, 70° apart.", "Up to 14 eV, the mean ε₂, smoothed by 0.1 eV, has a peak of 3.4 at 11.3 eV."]}, "run_times": {"this_property": ["HSE06 single point with band energies (20 atoms, 24 k-points, bands at 3 k-points): 9 s on 16 vCPUs (AMD EPYC).", "r²SCAN single point with independent-particle optics (20 atoms, 75 k-points, 123 bands, k·p interpolation between the k-points): 99 s on 4 vCPUs (Intel Xeon).", "r²SCAN single point with independent-particle optics (20 atoms, 75 k-points, 1 k-point for the optics, 48 empty bands): 32 s on 4 vCPUs (Intel Xeon).", "Together these used 11 vCPU-minutes."]}}